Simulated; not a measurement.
{"material": "amorphous Co₃₇Fe₃₀P₂₂Nb₁₁", "nominal_atomic_percent": {"Co": 37.0, "Fe": 30.0, "Nb": 11.0, "P": 22.0}, "how_its_cells_were_made": "The learned potential PET-OMat-S 1.0 cooled 4 melts of about 100 atoms (starting temperature 1700 to 1900 K) at 19 to 21 K/ps, with its pressure corrected to DFT's, to 45% of their starting temperature, and then to 300 K in a few ps. VASP, in r²SCAN at one k-point, with collinear spin from a ferromagnetic start, then relaxed each glass's atoms and volume at 0 K. So fast a quench leaves more disorder than a real glass has, and the composition may really crystallise or unmix.", "cell": "Number 4 of 4. One cell's values scatter about the glass's.", "atoms_in_the_cell": {"Co": 37, "Fe": 30, "Nb": 11, "P": 22}, "structure": {"method": "A learned potential's quench, relaxed in r²SCAN by VASP.", "cubic_cell_side_angstrom": 10.634, "positions_angstrom": {"Co": [[3.83, 3.28, 4.6], [6.6, 9.01, 7.12], [6.65, 0.61, 7.98], [4.98, 1.02, 1.99], [9.09, 7.45, 3.14], [1.29, 10.37, 2.04], [0.14, 0.44, 9.05], [6.38, 3.31, 1.37], [6.03, 2.21, 3.97], [1.28, 0.15, 4.59], [4.93, 6.65, 4.95], [7.93, 3.65, 3.42], [9.55, 0.55, 5.3], [3.64, 2.72, 0.49], [3.1, 5.64, 3.61], [10.52, 3.92, 0.92], [5.19, 2.07, 6.54], [9.7, 6.3, 0.76], [0.02, 6.18, 6.97], [3.72, 6.32, 9.59], [8.8, 10.06, 7.33], [9.91, 4.99, 2.95], [4.68, 10.21, 8.96], [2.26, 6.88, 5.66], [0.7, 2.04, 6.63], [9.93, 10.03, 3.28], [4.24, 2.02, 8.77], [8.3, 4.38, 10.55], [4.23, 5.07, 1.28], [7.4, 1.14, 0.59], [2.3, 9.34, 6.43], [2.09, 4.78, 10.59], [5.66, 4.7, 3.5], [0.15, 8.67, 8.02], [7.95, 9.67, 1.92], [10.55, 4.97, 9.31], [2.51, 8.95, 9.12]], "Fe": [[9.3, 4.14, 5.56], [1.01, 1.89, 0.75], [9.52, 2.65, 9.55], [6.61, 3.75, 5.84], [2.58, 1.63, 2.61], [7.42, 5.48, 1.85], [7.89, 6.59, 9.96], [6.55, 7.95, 2.99], [8.59, 7.7, 6.78], [5.5, 9.52, 1.13], [8.69, 2.09, 7.29], [8.16, 1.05, 3.11], [2.86, 0.45, 10.49], [8.07, 9.14, 4.73], [6.92, 0.52, 5.64], [2.76, 8.56, 4.08], [5.97, 4.97, 10.18], [3.06, 3.09, 6.95], [2.22, 5.23, 7.88], [2.6, 0.58, 7.82], [5.1, 4.7, 7.59], [9.54, 8.8, 10.19], [5.57, 8.91, 4.99], [6.06, 6.97, 8.73], [0.1, 8.34, 1.72], [5.75, 7.09, 0.67], [1.05, 6.82, 3.44], [1.99, 3.94, 2.35], [9.73, 0.35, 0.91], [1.11, 7.07, 10.02]], "Nb": [[8.06, 5.05, 7.85], [2.93, 7.82, 1.3], [4.02, 0.51, 4.63], [1.58, 2.76, 9.15], [4.19, 7.81, 7.22], [10.53, 2.27, 3.29], [6.71, 2.8, 9.04], [7.53, 6.01, 4.59], [7.05, 9.23, 9.81], [1.22, 4.49, 5.14], [0.09, 8.56, 5.29]], "P": [[4.51, 8.32, 9.89], [3.82, 4.1, 9.41], [8.66, 2.79, 1.49], [4.42, 3.11, 2.52], [1.99, 2.17, 4.84], [4.74, 6.75, 2.71], [3.45, 10.06, 2.38], [8.28, 2.28, 5.03], [5.33, 1.09, 10.45], [3.59, 5.13, 5.82], [1.03, 9.6, 10.56], [1.07, 5.92, 1.46], [10.47, 3.86, 7.46], [6.25, 10.41, 3.35], [0.42, 10.56, 6.85], [8.01, 7.71, 1.18], [8.53, 0.59, 9.3], [1.8, 7.42, 7.69], [4.77, 10.36, 6.82], [9.65, 6.95, 8.8], [9.97, 6.21, 4.88], [6.43, 6.76, 6.6]]}}, "density": {"method": "The volume that VASP's r²SCAN gave after the learned potential's quench.", "known_error": "Against 31 measured amorphous metals it was 3% high on average, and its root-mean-square error in a change was 9%.", "g_per_cm3": 7.68}}